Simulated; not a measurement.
{"formula": "V4AuGaC2", "space_group": "P-6m2", "property": "plasma frequency and Fermi velocity", "method": {"name": "r²SCAN", "program": "The DFT code and BoltzTraP2 26.3.1", "known_error": "In our tests on 28 metals, its plasma frequencies missed the measured ones by 13% in the median and were mostly too high, most of all in the magnets Fe and FeSn, at 1.7 and 2.6 times the measured."}, "notes": ["BoltzTraP2 interpolated the bands from 384 irreducible k-points. The sums over the Fermi surface are at 300 K, without spin–orbit coupling. The plasma frequency is Drude's, unscreened. All electrons are taken to have one mean free path λ, which isn't calculated. Correlations that make electrons heavier are left out."], "structure": {"cell": {"a": 2.928, "c": 13.006}, "sites": [["V", "2g", 0, 0, 0.3385], ["V", "2h", "1/3", "2/3", 0.1724], ["Au", "1a", 0, 0, 0], ["Ga", "1d", "1/3", "2/3", 0.5], ["C", "2i", "2/3", "1/3", 0.2542]], "relaxed_in": "r²SCAN", "starting_structure": "a calculated one from the Open Quantum Materials Database"}, "values": {"plasma_frequency_eV": 3.3, "rms_fermi_velocity_1e5_m_per_s": 3.32, "resistivity_times_mean_free_path_1e-16_ohm_m2": 15.7, "lowest_plasma_frequency_eV": 2.11, "highest_plasma_frequency_eV": 3.75, "resistivity_times_mean_free_path_along_best_axis_1e-16_ohm_m2": 12.1, "resistivity_times_mean_free_path_along_worst_axis_1e-16_ohm_m2": 37.9}, "ground_state": {"method": "r²SCAN", "program": "dft", "energy_above_hull_meV_per_atom": 1, "magnetic_order": "none"}, "notes_on_the_results": {"notes": ["The plasma frequency is 3.75 eV in the ab plane and 2.11 along c, with a root mean square of 3.30. On their own k-mesh, these sums have 0.45 states per eV and atom at the Fermi level.", "The resistivity times λ is 12.1 × 10⁻¹⁶ Ω m² in the ab plane and 37.9 along c, with a harmonic mean of 15.7."]}, "run_times": {"this_property": ["r²SCAN single point with band energies, 2 runs (8 atoms, 507 k-points): 15 s (bands at 90 k-points) and 20 s (bands at 156 k-points) on 4 vCPUs (AMD EPYC).", "r²SCAN single point with band energies, 3 runs (8 atoms, 507 k-points): from 13 s (bands at 320 k-points) to 15 s (bands at 384 k-points) on 16 vCPUs (AMD EPYC), summing to 42 s.", "BoltzTraP2, band interpolation and Boltzmann transport, 3 runs (8 atoms, 7 bands): from 4 s (156 irreducible k-points) to 6 s (384 irreducible k-points) on 4 vCPUs (AMD EPYC), summing to 15 s.", "Together these used 15 vCPU-minutes."]}}